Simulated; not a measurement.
{"formula": "RbAg2F3", "space_group": "Pmmn", "property": "effective masses", "method": {"name": "r²SCAN without spin–orbit coupling or phonons, as the bare bands' conductivity masses, averaged over each edge's carriers at 300 K", "program": "The DFT code and BoltzTraP2 26.3.1"}, "notes": ["A carrier's mass is the harmonic mean over directions.", "The distance to the next band is the least at one k-point, among the states within 0.1 eV of the edge.", "Coordinates of k are in the reciprocal axes of the conventional cell.", "The remaining notes are on the crystal's structure and ground state.", "r²SCAN puts Cu's and Ag's filled d levels too high, so such a compound's gap is typically 1 to 2 eV too narrow, and can close."], "caution": "Some of these results are doubtful; see the notes after them.", "values": {"electron_mass_mₑ": 0.51, "electron_masses_by_direction_mₑ": {"along b": 0.46, "along c": 0.48, "along a": 0.61}, "electron_density_of_states_mass_mₑ": 0.51, "effective_density_of_conduction_states_at_300_K_per_cm3": 9e+18, "conduction_bottom_at": "Γ", "distance_to_the_next_conduction_band_eV": 0.9, "hole_mass_mₑ": 2.2, "hole_masses_by_direction_mₑ": {"along c": 0.83, "along b": 10, "along a": 15}, "hole_density_of_states_mass_mₑ": 6.5, "effective_density_of_valence_states_at_300_K_per_cm3": 4.1e+20, "valence_top_at": "near k = (0.38, 0, 0.5)", "distance_to_the_next_valence_band_eV": 0.0}, "structure": {"origin_choice": 2, "cell": {"a": 3.467, "b": 12.597, "c": 4.73}, "sites": [["Rb", "2a", 0.25, 0.25, 0.2155], ["Ag", "4e", 0.25, 0.5656, 0.2802], ["F", "2b", 0.25, 0.75, 0.2867], ["F", "4e", 0.25, 0.5718, 0.782]], "relaxed_in": "r²SCAN", "starting_structure": "a calculated one from the Alexandria database"}, "ground_state": {"method": "r²SCAN", "program": "dft", "energy_above_hull_meV_per_atom": 33, "magnetic_order": "none"}, "notes_on_the_results": {"notes": ["The gap of these bands, 0.72 eV, is well under HSE06's with spin–orbit coupling, 2.03, so their edges may be other states than the real ones, or have other shapes."], "on_the_method": {"known_error": "These bands' gap is far from HSE06's, which our tests don't cover, and a light band's mass can then be off by a factor of two or more."}}, "run_times": {"this_property": ["r²SCAN single point with band energies, 3 runs (12 atoms, 112 k-points): from 9 s (bands at 1 k-point) to 19 s (bands at 60 k-points) on 4 vCPUs (Intel Xeon), summing to 40 s.", "r²SCAN single point with band energies, 4 runs (12 atoms, 112 k-points): from 7 s (bands at 248 k-points) to 20 s (bands at 320 k-points) on 16 vCPUs, summing to 54 s.", "BoltzTraP2, band interpolation and Boltzmann transport (12 atoms, 6 bands, 513 irreducible k-points): 24 s on 4 vCPUs (Intel Xeon).", "Together these used 19 vCPU-minutes."]}}